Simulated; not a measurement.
{"material": "amorphous Sn₆₅Ge₂₂Zn₁₃ oxide", "nominal_atomic_percent": {"Ge": 7.67, "O": 65.16, "Sn": 22.65, "Zn": 4.53}, "how_its_cells_were_made": "The learned potential PET-MAD-S 1.6 cooled 6 melts of about 101 atoms (starting temperature 3300 to 3600 K) at 73 to 80 K/ps, with its pressure corrected to DFT's, to 45% of their starting temperature, and then to 300 K in a few ps. VASP, in r²SCAN+rVV10 without spin, then relaxed each glass's atoms and volume at 0 K. Springs kept the hot anions from pairing. So fast a quench leaves more disorder than a real glass has, and the composition may really crystallise or unmix.", "cell": "Number 1 of 6. One cell's values scatter about the glass's.", "atoms_in_the_cell": {"Ge": 8, "O": 66, "Sn": 23, "Zn": 4}, "structure": {"method": "A learned potential's quench, last relaxed in r²SCAN+rVV10 by our DFT code.", "cubic_cell_side_angstrom": 10.916, "positions_angstrom": {"Ge": [[6.43, 6.2, 3.28], [2.59, 5.4, 10.69], [3.12, 3.5, 5.99], [3.15, 1.36, 0.05], [3.19, 10.18, 8.56], [6.57, 10.73, 7.52], [10.39, 8.89, 10.29], [3.79, 8.24, 3.65]], "O": [[0.82, 10.07, 5.15], [6.17, 0.77, 9.34], [10.17, 8.25, 8.65], [10.62, 10.63, 10.02], [3.55, 9.06, 5.13], [0.96, 8.44, 0.18], [10.84, 10.82, 7.46], [5.88, 4.25, 8.21], [1.2, 7.27, 6.44], [1.11, 4.63, 3.54], [6.76, 10.64, 1.57], [7.2, 6.77, 4.93], [6.32, 10.13, 5.7], [7.06, 6.69, 9.44], [9.42, 3.65, 4.72], [2.15, 7.12, 3.72], [4.0, 9.24, 10.02], [3.42, 3.38, 7.74], [9.83, 6.11, 4.84], [2.93, 5.15, 5.31], [1.92, 9.04, 8.22], [2.06, 2.35, 5.18], [4.66, 6.6, 3.57], [4.1, 2.77, 10.47], [7.13, 9.19, 8.31], [5.42, 9.02, 3.05], [10.21, 3.03, 1.5], [1.52, 4.14, 0.28], [0.23, 2.21, 9.52], [2.32, 5.85, 9.05], [8.9, 3.21, 8.63], [8.94, 8.47, 0.22], [7.8, 7.23, 2.59], [4.71, 3.24, 5.36], [8.49, 9.76, 3.89], [10.57, 6.27, 1.68], [8.45, 5.16, 0.09], [7.36, 3.29, 6.28], [9.33, 8.49, 6.14], [10.66, 8.41, 3.27], [8.77, 1.26, 10.59], [8.19, 0.63, 7.26], [6.2, 5.74, 1.51], [10.33, 10.9, 1.82], [7.43, 1.49, 4.13], [4.89, 0.77, 3.95], [4.36, 5.31, 10.52], [10.35, 1.28, 4.53], [10.41, 2.22, 6.95], [2.96, 0.82, 9.31], [5.47, 1.22, 6.98], [4.21, 3.84, 2.52], [8.45, 5.71, 7.4], [2.62, 6.27, 1.36], [6.03, 8.24, 0.22], [4.54, 7.04, 7.87], [2.74, 0.31, 6.85], [3.08, 8.87, 2.1], [10.55, 5.33, 9.49], [0.97, 4.42, 6.77], [6.63, 3.21, 10.35], [1.77, 1.32, 1.04], [4.47, 0.55, 0.86], [6.3, 2.55, 1.85], [6.78, 4.54, 3.87], [4.72, 9.81, 7.69]], "Sn": [[6.67, 10.57, 3.65], [9.62, 1.06, 8.68], [7.67, 7.0, 0.53], [3.01, 5.26, 3.19], [8.92, 7.8, 4.26], [0.95, 0.99, 6.09], [7.66, 4.7, 9.07], [4.35, 10.79, 5.73], [1.11, 7.61, 1.95], [10.76, 1.33, 0.48], [10.47, 4.76, 0.47], [6.89, 1.29, 0.31], [5.11, 2.43, 8.58], [5.56, 8.16, 9.11], [5.75, 2.72, 3.82], [0.22, 8.92, 6.94], [8.11, 4.98, 5.54], [4.79, 9.53, 1.1], [0.85, 5.72, 5.27], [5.35, 4.04, 0.8], [10.8, 3.85, 8.28], [8.71, 2.01, 5.66], [10.43, 10.38, 3.63]], "Zn": [[10.67, 3.24, 3.37], [8.47, 7.66, 7.79], [4.22, 5.22, 8.41], [2.62, 7.28, 7.78]]}}, "density": {"method": "The volume that VASP's r²SCAN+rVV10 gave after the learned potential's quench.", "known_error": "It was 4% from the measured density (root mean square) in 45 oxide glasses and dense films.", "g_per_cm3": 5.91}, "thermal_conductivity": {"method": "Calculated by the harmonic theory of Allen and Feldman, in r²SCAN+rVV10 without spin, by our plane-wave PAW DFT code. That relaxed the cell's atoms again at its volume, to 0.003 eV/Å, and found its force constants by perturbation theory, at 500 eV and Γ. They were interpolated to 4×4×4 wavevectors, with the long-ranged forces of the Born charges. A mode's diffusivity sums its couplings to the others by the heat flux, and we gave that sum's delta function a Gaussian's standard deviation of 1.1 meV, which is four spacings of the lower half of the modes. The modes have Bose–Einstein statistics, and the structure is frozen at every temperature. Anharmonicity, the long free paths of sound waves, any electrons' heat and a film's interfaces are left out.", "known_error": "It usually reads low, and it failed its check on films. For about 55 bulk oxide glasses at room temperature, it gave a median 0.8 of the measured value, and 0.65 to 1.1 for eight in ten. About a quarter of those were measured as diffusivities, which we multiplied by our own heat capacities. For 19 oxide and nitride films the median was 0.8 too, but that range was 0.5 to 1.6, and it predicted the changes between one laboratory's films no better than assuming none. In–Zn and In–Ga–Zn oxides read 0.45 to 0.75, and no oxide of Hf or Zr could be checked. Other temperatures are nearly unchecked, and the cold values can be much lower still, as Si₃N₄'s was at 100 K.", "at_300_k_w_per_m_k": 0.716, "along_x_y_and_z_at_300_k_w_per_m_k": [0.677, 0.737, 0.735], "by_temperature_w_per_m_k": {"100 K": 0.392, "150 K": 0.519, "200 K": 0.608, "250 K": 0.671, "300 K": 0.716, "400 K": 0.773, "500 K": 0.804, "600 K": 0.823}}, "dielectric_response": {"method": "Perturbation theory in r²SCAN+rVV10 by our DFT code, on a shifted 2×2×2 mesh, with the ions' part from the harmonic modes at Γ. One soft mode can dominate that part in a cell.", "known_error": "These weren't themselves checked against measurements. In 356 oxide cells both constants were a median 2% above those of a method in VASP, whose static constant erred by about 25% against measured oxides. That one was 1.6 to 1.8 times too high for five of nine films with much La or Zr, and only 0.4 to 0.6 of the four highest measured constants, those of Nb₂O₅, SrTa₂O₆, LaLuO₃ and a bismuth borate.", "electronic_dielectric_constant": 3.94, "static_dielectric_constant": 17.3, "mean_born_charges_e": {"Ge": 3.63, "O": -1.99, "Sn": 4.07, "Zn": 2.21}}, "run_times": ["r²SCAN+rVV10 relaxation, perturbation theory with a field and Allen–Feldman sums in our DFT code (101 atoms): 719 s on 16 vCPUs (AMD EPYC)."]}